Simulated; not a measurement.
{"formula": "Li4SeO5", "space_group": "C2/c", "property": "point defect", "of": {"defect": "O vacancy", "site": ["O", "8f", 0.178, 0.3288, 0.6596]}, "method": {"name": "r²SCAN supercell at one k-point, searched from several starting structures in PBEsol, corrected for its size, and set against HSE06's band edges", "program": "VASP 6.6.1, with our DFT code for the band edges and the permittivity, and pydefect 0.10.1 for the correction", "known_error": "Seven anion vacancies' levels were 0.6 eV from measured ones on average; formation energies were 0.5 eV off for Schottky and Frenkel pairs, nearly all in halides, and a like calculation of neutral oxygen vacancies was 0.8 eV off."}, "notes": ["The remaining notes are on the crystal's structure and ground state.", "The gap in r²SCAN is typically 20 to 30% too narrow, by our tests."], "caution": "Some of these results are doubtful; see the notes after them.", "structure": {"cell": {"a": 8.692, "b": 5.725, "c": 7.797, "beta": 98.22}, "sites": [["Li", "8f", 0.1063, 0.1717, 0.4432], ["Li", "8f", 0.1984, 0.3354, 0.1464], ["Se", "4e", 0, 0.6714, 0.25], ["O", "4e", 0, 0.3711, 0.25], ["O", "8f", 0.0889, 0.1785, 0.9265], ["O", "8f", 0.178, 0.3288, 0.6596]], "relaxed_in": "r²SCAN", "starting_structure": "a calculated one from the Materials Project"}, "values": {"host_band_gap_eV": 4.81, "stable_charges": [2, 1, 0], "further_charges_may_be_stable": true, "transition_levels": [{"charges": "+2/+1", "above_valence_band_eV": 2.2, "below_conduction_band_eV": 2.61}, {"charges": "+1/0", "above_valence_band_eV": 2.38, "below_conduction_band_eV": 2.43}], "formation_energy_with_fermi_level_at_valence_band_top_eV": {"+2": -2.75, "+1": -0.56, "0": 1.82}, "formation_energy_with_fermi_level_in_mid_gap_eV": 1.82, "growth_for_these_energies": {"favours_the_defect": "most", "chemical_potentials_from_elements_at_0_K_eV": {"O": -1.18}, "in_equilibrium_with": ["solid Li₂O from the Materials Project", "solid Li₂SeO₃ (structure by analogy)"]}, "opposite_growth": {"chemical_potentials_from_elements_at_0_K_eV": {"O": -1.1}, "in_equilibrium_with": ["O₂ gas at 1000 K and 1 bar"], "adds_to_formation_energy_eV": 0.08}, "unpaired_electrons": {"+2": 0, "+1": 1, "0": 0}, "capture_of_a_carrier": {"charge_before": 1, "captures": "electron", "zero_phonon_line_eV": 2.43, "relaxation_energy_eV": 1.59, "mean_phonon_energy_meV": 60, "huang_rhys_factor": 26.6, "classical_barrier_to_nonradiative_capture_eV": 0.11, "emission_peak_if_radiative_eV": 0.84, "emission_width_at_300_K_eV": 0.8}}, "ground_state": {"method": "r²SCAN", "program": "our DFT code", "energy_above_hull_meV_per_atom": 0, "magnetic_order": "none"}, "notes_on_the_results": {"notes": ["Charges from +2 to 0 were calculated, in a supercell of 80 atoms whose images lie 9.7 Å apart. There, at one mean-value k-point, away from Γ, VASP relaxed eight defect structures with PBEsol, and then, with r²SCAN, the best at each charge that the defect held. A relaxation stops, often at its first step in the second functional, once it is predicted to gain under 4 meV more in the first or 8 meV in the second, and that gain is counted. One that runs out of steps may have up to 50 meV left. The size correction (after Kumagai and Oba) uses a static permittivity of 5.8 to 12.8 by axis. Of three sites it is on the one that is lowest at a charge of +2, by 0.52 and 0.67 eV in PBEsol. Its other charges were started only there, and on another site its levels may differ.", "Aligned by the mean electrostatic potential, HSE06's valence-band top lies 0.88 eV below r²SCAN's, and its conduction-band bottom 0.49 eV above r²SCAN's, whose gap is 3.44 eV with the supercell's settings. Unless it is said below, a deep level stays put while those edges move, so its depth changes by that edge's shift.", "At a charge of +2, its nearest Se (at first 1.79 Å away) moves about 0.25 Å outwards, and its 4 nearest Li (at first 1.93 to 2.14 Å away) move about 0.3 Å outwards. At a charge of +1, with one unpaired electron and 94% of the atoms' spin on three O and one Se, its nearest Se (at first 1.79 Å away) moves about 0.05 Å outwards, and its 4 nearest Li (at first 1.93 to 2.14 Å away) move about 0.3 Å outwards. At a charge of 0, its nearest Se (at first 1.79 Å away) moves about 0.15 Å inwards, and its 4 nearest Li (at first 1.93 to 2.14 Å away) move about 0.25 Å outwards.", "At a charge of +1 the defect can capture an electron from the conduction-band bottom, which frees 2.43 eV. The atoms then move, by 2.4 amu^½ Å in mass-weighted distance, and give 1.59 eV to phonons, so the emission peaks at 0.84 eV. Of that relaxation, 0.43 eV is the correction for the cell's size, mostly for the ions' polarisation beyond it. The motion and its forces are only those within the cell. By the forces that set off that motion, the phonons' mean energy is 60 meV, and so the Huang–Rhys factor is 27. That makes the band 0.72 eV wide at half its height in the cold, and 0.80 eV at 300 K. The two states' parabolas cross 0.11 eV up, which is the classical barrier to capture without light. Any error in HSE06's gap passes into these energies. Stiff modes rule the phonons' mean energy, so the Huang–Rhys factor is a lower bound. The electron is taken from its band's edge, though by this method it first traps itself in this crystal, by 0.98 eV, which would lower the zero-phonon line by as much. In our tests in GaN, this method's emission peaks were 0.15 to 0.9 eV too low.", "No run was made at a negative charge, since the search stops where PBEsol shows no level of the defect's own for more electrons, so such a state isn't ruled out.", "O₂ is taken as no richer than at 1000 K and 1 bar, and all else is at 0 K. With the Fermi level less than 1.38 eV above the valence-band top its energy is below zero, so it would form until it had pushed the Fermi level back.", "The charge +1 is stable by only 0.09 eV, which is within this method's error, so it may not be stable at all. HSE06 often makes so wide a gap too narrow, by a few tenths of an eV or, in the widest, by over 2 eV, so levels may lie further from one edge or both than is given, and one just inside the true gap may be missed. The edges' error also passes into the formation energies of charged states, and of those with a shallow or localised carrier.", "The remaining notes are on the crystal's structure and ground state.", "Learned potentials relaxed some other structures of this formula and put them higher, and DFT didn't calculate them, so one may still be lower."]}, "run_times": {"this_property": ["Our DFT code, r²SCAN single point (20 atoms, 48 k-points): 14 s on 4 vCPUs (Intel Xeon Platinum 8175M).", "Our DFT code, HSE06 single point with band energies (20 atoms, 30 k-points, bands at 2 k-points): 23 s on 16 vCPUs (AMD EPYC).", "Our DFT code, r²SCAN single point with band energies (20 atoms, 108 k-points, bands at 4 k-points): 7 s on 4 vCPUs (AMD EPYC).", "Our DFT code, r²SCAN DFPT Γ-point phonons, permittivity and Born charges with their ground state (20 atoms, 48 k-points, further k-points of its own for the field's response): 25 s on 16 vCPUs (AMD EPYC).", "pydefect, finite-size charge corrections, 9 runs: 1 to 3 s each on 4 vCPUs (AMD EPYC), summing to 13 s.", "Its runs, timed or not, include those on the perfect crystal, and any on an element, but not those behind its hull of competing phases."]}}